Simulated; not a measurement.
{"formula": "Mg3MnTa2N6", "space_group": "C2/m", "property": "Bader charges", "method": {"name": "r²SCAN, with Bader's analysis of the density", "program": "our DFT code", "known_error": "In our tests on over 100 crystals, our DFT code's and VASP's mean charges of an element differed by 0.01 e in the median, and by about 0.3 e at most, in perchlorates, where our DFT code's match a calculation with all the electrons."}, "notes": ["A Bader charge is not an oxidation state: in a salt it's usually smaller, and in an alloy it also counts how the atoms share the space.", "Our own script averages the atoms' charges, and gives any maximum of the density on a bond between two like atoms of a non-metal or metalloid to those atoms.", "Electrons between the atoms, as in an electride, count as an atom's unless the density has a maximum there.", "The values leave out spin–orbit coupling.", "The remaining notes are on the crystal's structure and ground state.", "r²SCAN can give a metal moments that are too large, or that the real one lacks, and can choose the wrong order."], "caution": "The crystal's structure or ground state is in some doubt; see the notes after the results.", "values": {"mean_charges_e": {"Mg": 1.73, "Mn": 1.37, "Ta": 2.56, "N": -1.94}, "mean_basin_volumes_Å3": {"Mg": 4.7, "Mn": 9.0, "Ta": 9.7, "N": 14.0}}, "structure": {"cell": {"a": 13.575, "b": 3.082, "c": 6.204, "beta": 103.25}, "sites": [["Mg", "2a", 0, 0, 0], ["Mg", "4i", 0.3367, 0, 0.6673], ["Mn", "2c", 0, 0, 0.5], ["Ta", "4i", 0.3432, 0, 0.1752], ["N", "4i", 0.1709, 0, 0.6029], ["N", "4i", 0.1695, 0, 0.0685], ["N", "4i", 0.5078, 0, 0.7578]], "relaxed_in": "r²SCAN", "starting_structure": "a calculated one from the Alexandria database"}, "ground_state": {"method": "r²SCAN", "program": "our DFT code", "energy_above_hull_meV_per_atom": 45, "magnetic_order": "antiferromagnetic"}, "notes_on_the_results": {"notes": ["The remaining notes are on the crystal's structure and ground state.", "In its magnetic order, a distortion shifts atoms by up to 0.03 Å, which is averaged out in the structure that is given.", "The ground state's bands, in r²SCAN, touch or overlap only slightly, and that functional can close a real gap."]}, "run_times": {"this_property": ["Our DFT code, r²SCAN single point with Bader charges (24 atoms, 378 k-points, spin-polarised): 2.9 min on 16 vCPUs (Intel Xeon)."]}}